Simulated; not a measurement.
{"formula": "PrYbS3", "space_group": "Cmcm", "property": "lattice thermal conductivity", "of": {"temperature_K": 300}, "method": {"name": "the phonons' Boltzmann equation with three-phonon, four-phonon and isotope scattering but none by electrons or spins, and wave-like tunnelling between branches, on forces from r²SCAN", "program": "Our DFT code, phono3py 4.13 and FourPhonon 1.3, with our own scripts for the force constants", "known_error": "In our test on six metals, against the lattice's part in published calculations that have the electrons' scattering, three came within 15% and three were about 2 to 4 times too high, and four carbides and nitrides that we checked for their high values were 4 to 9 times too high."}, "notes": ["The crystal is taken as perfectly ordered, and any mixing of its elements on one kind of site, as in a solid solution, would usually lower the conductivity, and greatly if their masses differ widely.", "The conductivity is a mean over directions, for the perfect lattice as it is at 0 K, whether or not that survives to this temperature.", "The force constants were fitted to the forces in 64 randomly displaced supercells, without the long-range forces of Born charges, which need a gap.", "In r²SCAN the crystal has no gap, or one of under 0.1 eV. Heat that electrons carry, which is most of a good metal's, is left out, and so is their scattering of phonons. In our test, InAs, InSb and black phosphorus, whose calculated gaps are under 0.1 eV, came within 13% of their measured conductivities. Cu, TiC and θ-TaN came within 15% of the lattice's part in published calculations that have that scattering, but W was 4 times as high. Al was about 2 to 3.5 times as high as published even without it. TiN, HfN, TaC and NbC, which were checked for their high values, were 4 to 9 times as high as published lattice parts.", "The strongest bonds set the cubic forces' share, which says little of a loosely held atom.", "The carriers' medians are weighted by the heat that each mode carries, and that of the free path needn't be the product of the other two. These medians follow whichever modes still carry the heat, so more scattering can raise them.", "The carriers' speed along a direction is only its part that way, and the figures that name no direction are of the mean.", "Branches are counted from the lowest at each wavevector.", "The phonons' mesh has 1,050 wavevectors, and a listed mode's share of the heat is that of all its equivalent wavevectors together. The modes nearest Γ also stand for the longer waves that the mesh misses, so their shares, and those of the lowest frequencies, depend on the mesh.", "Tunnelling between branches is in the conductivity, and is left out of the shares of the heat and of the medians.", "The 4f levels of Pr, which scatter phonons and hold heat in a real crystal, are left out.", "An element's sites are numbered in the order in which the structure lists them.", "The heat capacity and the diffusivity too are the vibrations' alone.", "The supercells' electrons are smeared by 0.2 eV, which weakens any anomaly that comes from the Fermi surface.", "Wavevectors q are in the reciprocal axes of the conventional cell.", "Our tests of these vibrations against measurement had no crystal with a partly filled 4f shell in the core.", "The values leave out spin–orbit coupling.", "The remaining notes are on the crystal's structure and ground state.", "One compound that might be among its lowest competing phases, Pr₄Yb₁₁S₂₂ (structure by analogy, space group C2/m, with 37 atoms in its primitive cell), went uncalculated, so the energy above the hull may be too low.", "Pr is calculated as trivalent, with its 4f electrons held in the core, so their moment and levels are left out. Its PAW file is pslibrary's, regenerated with an added f projector that was set by agreement with VASP.", "r²SCAN binds trivalent Yb too weakly, by about 0.6 eV for each Yb atom beyond its usual error, and divalent YbCl₂ by 0.4, in our tests against measurement. It also puts Yb's filled 4f levels too high, which narrows the gap of a compound of divalent Yb or closes it.", "The ground state's values with spin–orbit coupling are our DFT code's without it, plus the changes that VASP finds in r²SCAN, since our DFT code can't add it with our PAW files that hold 4f electrons in the core.", "r²SCAN can give a metal moments that are too large, or that the real one lacks, and can choose the wrong order."], "caution": "Some of these results are doubtful; see the notes after them.", "values": {"conductivity_W_per_m_K": 2.9, "conductivity_by_axis_W_per_m_K": {"a": 4.4, "b": 2.1, "c": 2.1}, "isotopically_pure_conductivity_W_per_m_K": 2.9, "conductivity_in_100_nm_grains_W_per_m_K": 2.0, "conductivity_by_axis_within_one_100_nm_grain_W_per_m_K": {"a": 3.2, "b": 1.3, "c": 1.6}, "frequency_below_which_heat_is_carried_in_100_nm_grains_cm-1": {"50%": 64, "90%": 140}, "percent_of_heat_by_the_lowest_three_branches_in_100_nm_grains": 50, "lattice_thermal_diffusivity_mm2_per_s": 1.8, "isochoric_heat_capacity_MJ_per_m3_K": 1.64, "heat_carriers": {"median_free_path_nm": 20, "median_speed_km_per_s": 2.1, "median_lifetime_ps": 10, "percent_of_heat_capacity_that_carries_half_the_heat": 1.4}, "heat_carriers_along_the_best_direction": {"median_speed_km_per_s": 1.8, "median_lifetime_ps": 9.2, "percent_of_heat_capacity_that_carries_half_the_heat": 1.3}, "heat_carriers_along_the_worst_direction": {"median_speed_km_per_s": 1.4, "median_lifetime_ps": 9.1, "percent_of_heat_capacity_that_carries_half_the_heat": 0.85}, "frequency_below_which_heat_is_carried_cm-1": {"50%": 49, "90%": 123}, "percent_of_heat_by_frequency_cm-1": {"0 to 20": 11, "20 to 40": 30, "40 to 60": 20, "60 to 80": 13, "80 to 100": 10, "100 to 120": 5, "120 to 140": 4, "140 to 160": 1, "160 to 180": 1, "180 to 200": 0, "over 200": 5}, "percent_of_heat_by_branch": {"1": 18, "2": 20, "3": 26, "4": 3, "5": 6, "6": 3, "7 to 30": 24}, "modes_that_carry_the_most_heat": [{"branch": 3, "at": "q = (0, 1/5, 0)", "equivalent_wavevectors": 2, "frequency_cm-1": 21, "speed_km_per_s": 3.9, "lifetime_ps": 140, "percent_of_heat": 4.7}, {"branch": 3, "at": "q = (1/15, 0, 0)", "equivalent_wavevectors": 2, "frequency_cm-1": 29, "speed_km_per_s": 5.0, "lifetime_ps": 66, "percent_of_heat": 4.0}, {"branch": 2, "at": "q = (1/15, 1/5, 0)", "equivalent_wavevectors": 4, "frequency_cm-1": 19, "speed_km_per_s": 2.4, "lifetime_ps": 120, "percent_of_heat": 2.7}, {"branch": 3, "at": "q = (0, 0, 1/7)", "equivalent_wavevectors": 2, "frequency_cm-1": 23, "speed_km_per_s": 4.4, "lifetime_ps": 64, "percent_of_heat": 2.6}, {"branch": 3, "at": "q = (1/15, 0, 1/7)", "equivalent_wavevectors": 4, "frequency_cm-1": 35, "speed_km_per_s": 4.5, "lifetime_ps": 30, "percent_of_heat": 2.4}, {"branch": 3, "at": "q = (1/15, 1/5, 0)", "equivalent_wavevectors": 4, "frequency_cm-1": 36, "speed_km_per_s": 4.5, "lifetime_ps": 23, "percent_of_heat": 1.9}, {"branch": 3, "at": "q = (1/15, 1/5, 1/7)", "equivalent_wavevectors": 8, "frequency_cm-1": 41, "speed_km_per_s": 4.1, "lifetime_ps": 15, "percent_of_heat": 1.8}, {"branch": 2, "at": "q = (1/15, 0, 1/7)", "equivalent_wavevectors": 4, "frequency_cm-1": 21, "speed_km_per_s": 2.7, "lifetime_ps": 57, "percent_of_heat": 1.6}], "heat_capacity_weighted_anharmonic_linewidth_percent_of_frequency": 1.7, "cubic_forces_at_classical_thermal_displacements_percent_of_harmonic": 18, "four_phonon_percent_of_heat_carrying_phonons_scattering": 8, "tunnelling_percent_of_conductivity": 3}, "structure": {"cell": {"a": 3.918, "b": 12.61, "c": 9.549}, "sites": [["Pr", "4c", 0, 0.2531, 0.25], ["Yb", "4a", 0, 0, 0], ["S", "4c", 0, 0.915, 0.25], ["S", "8f", 0, 0.3574, 0.5644]], "relaxed_in": "r²SCAN", "starting_structure": "a calculated one from the Materials Project"}, "ground_state": {"method": "r²SCAN", "program": "our DFT code", "energy_above_hull_meV_per_atom": 16, "magnetic_order_without_the_4f_moments_of_Pr": "antiferromagnetic"}, "notes_on_the_results": {"notes": ["The forces are those of the antiferromagnetic state that was calculated, at 0 K. Its spins then have less symmetry than the crystal, so the fit averages the force constants over their domains, and misses the harmonic forces by 1.5%. Heat that the spins carry is left out, and so is their scattering of phonons. That scattering would lower the lattice's part, above all where the spins are disordered.", "The conductivity would be 10% higher without four-phonon scattering, and 2% lower in the relaxation-time approximation.", "Our own correction for the longest sound waves, which phono3py's mesh samples poorly, gives 11% of the conductivity.", "The grains' walls are taken to scatter every phonon. The conductivity in grains includes 0.09 W/(m K) of tunnelling, which was calculated again with the walls' scattering added to the modes' widths. The values by axis within one grain include tunnelling.", "Tunnelling isn't calculated again for the mean values without four-phonon scattering and with one isotope of each element, but is held at 0.09 W/(m K).", "By the fitted force constants, the lowest optical mode at Γ is 58 cm⁻¹, moving the atoms mostly along a, with 90% of its kinetic energy on Yb; and the lowest mode of the waves that double the cell, at q = (0, 0, 1/2), is 38 cm⁻¹, moving the atoms mostly along a, with 54% of its kinetic energy on Yb, 27% on Pr and 19% on S (13% on S2). Under 40 cm⁻¹ the fit can be off by tens of cm⁻¹, and can hide a weak instability. A mode can be low because its atoms are heavy, so these shares needn't show which atom is held most loosely.", "The fitted force constants give no imaginary phonon.", "Its stability wasn't tested further by a spectrum from frozen waves.", "The remaining notes are on the crystal's structure and ground state.", "With an open 4f shell on Yb, the crystal may really have a gap: in our tests r²SCAN left none in NaYbS₂, to which HSE06 gave 2.2 eV.", "Spin–orbit coupling takes the ground state's density of states at the Fermi level from 0.15 to 0.23 per eV per atom."]}, "run_times": {"this_property": ["Drawing of randomly displaced supercells: 2 s on 4 vCPUs (AMD EPYC).", "Our DFT code, r²SCAN single point, 67 runs (spin-polarised): from 2.2 min (60 atoms, 18 k-points) to 17 min (100 atoms, 40 k-points) on 16 vCPUs (AMD EPYC), summing to 6.4 h.", "Our DFT code, r²SCAN single point (100 atoms, 40 k-points, spin-polarised): 10 min on 32 vCPUs (AMD EPYC).", "phono3py and FourPhonon, phonon Boltzmann transport with three-phonon scattering and randomly sampled four-phonon processes, after a fit of force constants to given forces (10 atoms, 1,050 three-phonon q-points): 4.3 min on 16 vCPUs (AMD EPYC).", "Together these used 110 vCPU-hours."]}}